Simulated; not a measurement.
{"fragment": "SiBrN(CH3)2", "formula": "SiC2H6NBr", "face": "C54-TiSi₂(131)", "about": "Part of a network of reactions for the thermal atomic layer deposition of TiSi2 on itself. The slab was cut from the crystal at rev-vdW-DF2's lattice (a = 4.805, b = 8.267, c = 8.541 Å), and is 7.5 Å thick, with its lowest 50% of atoms held and Si and Ti outermost. In rev-vdW-DF2 its surface energy is 10% above that of the lowest face that was tried, (111), at chemical potentials midway between those of the film's equilibria with its two neighbouring solids. In rev-vdW-DF2's tests of this slab with Cl, CO and an adatom, a finer k-mesh than the energies' moved an energy of adsorption by up to 0.01 eV (0.8%), a wider cell (where the site was the same) by 0.008 eV (0.5%), and more held layers by 0.01 eV (0.7%), where the percentages are of those energies' mean size. By rev-vdW-DF2's static energies this ending would take up more Si even at the film's Si-poor limit, so a lone fragment here binds to a face that would probably be partly covered. The film is taken to be this form of the crystal, though it may grow in another, or be amorphous.", "method": "Plane-wave PAW DFT. rev-vdW-DF2 made the structures and vibrations, from starts that learned potentials proposed, and r²SCAN+rVV10, optB88-vdW and RPBE are single points on those structures. optB88-vdW is close kin to rev-vdW-DF2, so their agreement shows little, and RPBE has no dispersion, so it binds large fragments too weakly. A star marks what is adsorbed. Each fragment is alone in its cell on a clean face, where a film that grows is crowded and rough. Energies are electronic, with no zero-point energy unless they say so. The slab is Ti24Si48, with its lowest 36 atoms held, in a cell of 1.11 nm² by 25 Å, with a dipole correction. Its k-mesh is 2×2 shifted for structures and 3×3 shifted for energies, which are extrapolated from a Gaussian smearing of 0.2 eV. Each energy had a search for lower electronic states. rev-vdW-DF2's also tested for a magnet, and the other methods have spin only where it found one. Free molecules and solids were relaxed in rev-vdW-DF2 too, in cells and meshes of their own, and each method has one cutoff for them and the slab. Atoms count as bonded within 1.22 times the sum of their covalent radii plus 0.1 Å, and hollows of different stacking aren't told apart. Wavenumbers are with the slab held still, so by the reduced mass the stretch of a bond to one of its atoms is too low, by up to about half where that atom is much the lighter.", "search": "The learned potential PET-MAD relaxed 112 starts, which were made by docking it at random sites. It then tried 96 changes to the lowest. Another learned potential relaxed 144 more starts. DFT relaxed 6 of the proposed structures.", "known_errors": ["Against 9 binding energies of H, O and small molecules on Ru, Rh and Ir, derived from measurements, the mean absolute error was 0.33 eV (29% of the mean size) in rev-vdW-DF2, 0.49 (43%) in r²SCAN+rVV10, 0.33 (29%) in optB88-vdW and 0.29 (25%) in RPBE. In rev-vdW-DF2, all of them were too strong. RPBE's error is mostly that of NH₃ and two alkanes, which it binds too weakly or not at all. In rev-vdW-DF2, 7 differences between them of over 0.2 eV (0.61 on average) were 25% off, and 100% had the right sign. So rev-vdW-DF2 missed our pass mark (0.2 eV and 25%, with differences under 50% off and 85% right in sign). Trends between faces are barely tested. No measured case had a halogen, a precursor or a large ligand, or was on Mo or a compound.", "A random 75 early fragments were searched again, about three times as hard and from another seed. In rev-vdW-DF2 that found a state over 0.1 eV lower (3% of a mean formation energy) in 6 of them, by at most 0.8 eV. The larger ones among them had had about 50 to 65 starts on PET-MAD, where later ones have 112."], "first_starts_that_became_something_else_on_PET-MAD": {"SiN(CH3)2* + Br*": 73, "N(CH3)2* + Br* + Si*": 1}, "formation_energy_eV": {"reaction": "2 CH4(g) + NH3(g) + SiH4(g) + HBr(g) → SiBrN(CH3)2* + 5 H2(g)", "rev-vdW-DF2": -1.11, "r²SCAN+rVV10": -0.84, "optB88-vdW": -1.12, "RPBE": 0.76, "range": "1.88 eV, 196% of their mean size (0.28 eV without RPBE)", "signs": "differ, but only by RPBE's"}, "in_rev-vdW-DF2": {"bonded": "N to 1 Ti; Si to 2 Si and 2 Ti; Br to 1 Ti", "bonds_to_the_slab_Å": {"N5–Ti(s)": [2.26], "Si10–Si(s)": [2.51, 2.9], "Si10–Ti(s)": [2.57, 2.68], "Br11–Ti(s)": [2.67]}, "own_bonds_Å": {"C1–N5": 1.48, "N5–C6": 1.49, "N5–Si10": 1.84, "Si10–Br11": 2.53}, "bader_charge_e": -0.54, "bader_charges_e": {"C1": 0.3, "N5": -1.4, "C6": 0.28, "Si10": 0.76, "Br11": -0.58}, "work_function_eV": {"clean": 4.38, "with_it": 3.95}, "d_band_centre_of_the_bonded_atoms_when_clean_eV": 1.04, "largest_move_of_a_slab_atom_Å": 0.13, "wavenumbers_cm-1": "50 57 86 108 129 162 171 191 226 251 282 312 360 418 545 886 1007 1076 1087 1128 1204 1385 1411 1419 1432 1437 1449 2904 2908 2970 2973 3012 3040", "poses_and_their_eV_above_it_on_the_structures_mesh": [["N to 1 Ti; Si to 2 Si and 2 Ti; Br to 1 Ti", 0.0], ["N to 1 Ti; Si to 1 Si and 2 Ti", 0.06]], "structure_Å": "C1 0.00 0.00 2.93; H2 0.23 1.08 2.97; H3 -0.08 -0.39 3.96; H4 -0.96 -0.13 2.42; N5 1.08 -0.70 2.20; C6 2.34 -0.54 2.99; H7 2.17 -0.84 4.03; H8 2.66 0.51 2.96; H9 3.14 -1.16 2.56; Si10 0.87 -2.40 1.51; Br11 -1.39 -2.99 2.48; Ti(s) 1.28 -0.22 0.00; Si(s) -0.26 -2.17 -0.72; Ti(s) 2.21 -3.23 -0.52; Si(s) 0.16 -4.70 -0.10; Ti(s) -2.31 -3.47 0.03"}, "doubts": ["Some of these results are doubtful; see the notes after them."], "notes_on_the_results": {"doubts": ["It has a pose 0.74 eV lower in rev-vdW-DF2 that counts as broken, though its Si–Br distance is only 3.14 Å, so its energy depends on where a bond is taken to end.", "In DFT 4 of its 6 starts didn't stay whole, and the lowest of those became SiN(CH3)2* + Br*, so this minimum may be a high and short-lived one, whose energy is no guide to how strongly the face binds it."]}, "run_times": ["a search for a fragment's poses with the learned potential PET-MAD (83 atoms): 550 s on 16 vCPUs (Intel Xeon).", "relaxations with a learned potential, and not DFT (83 atoms): 23 s on one shared H100.", "rev-vdW-DF2 relaxation of a slab, 7 runs (72 to 83 atoms): 31 to 213 s each on 16 vCPUs (AMD EPYC, Intel Xeon).", "rev-vdW-DF2 single point on a slab, with a search for lower electronic states, 4 runs (72 to 83 atoms): 14 to 473 s each on 16 vCPUs (AMD EPYC, Intel Xeon).", "r²SCAN+rVV10 single point on a slab, with a search for lower electronic states, 2 runs (72 to 83 atoms): 104 to 301 s each on 16 vCPUs (AMD EPYC, Intel Xeon).", "optB88-vdW single point on a slab, with a search for lower electronic states, 2 runs (72 to 83 atoms): 31 to 102 s each on 16 vCPUs (AMD EPYC, Intel Xeon).", "RPBE single point on a slab, with a search for lower electronic states, 2 runs (72 to 83 atoms): 29 to 40 s each on 16 vCPUs (AMD EPYC, Intel Xeon).", "rev-vdW-DF2 force constants of an adsorbate by finite differences in the DFT code, 2 runs (83 atoms): 546 to 1,029 s each on 16 vCPUs (Intel Xeon)."]}